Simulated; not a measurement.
{"formula": "LaFeNi4", "space_group": "P-6m2", "property": "magnetocrystalline anisotropy and orbital moments", "method": {"name": "r²SCAN with spin–orbit coupling, in the projected form, by second variation, summed by tetrahedra", "program": "dft", "known_error": "On 20 ferromagnetic metals in our tests, given their measured structures and orders, it had the measured easy direction for 16 and the anisotropy constant within a factor of two for 10, but another order can reverse its sign. r²SCAN has no unique form for spins that can tilt. On 60 random magnets with small cells, in the DFT code but with smearing, older PAW data and coarser k-meshes, the spin–orbit part in its multicollinear form, which we trust less, differed from the projected form's by a median of 21%, and had the other sign for 6. In the projected form, second variation came within 10% of self-consistent runs for 56 of the 58 of those that had both."}, "notes": ["The anisotropy is for 0 K, and includes the dipolar energy. We haven't tested the orbital moments against measurements.", "An element's sites are numbered as they come in the structure.", "The remaining notes are on the crystal's structure and ground state.", "r²SCAN puts the magnetic metals Cr, Fe and Co too low in energy beside many of their compounds, so one that has been made can seem unstable, most of all where that element is among its competing phases.", "r²SCAN can give a metal moments that are too large, or that the real one lacks, and can choose the wrong order."], "structure": {"cell": {"a": 5.046, "c": 3.911}, "sites": [["La", "1a", 0, 0, 0], ["Fe", "1c", "1/3", "2/3", 0], ["Ni", "1e", "2/3", "1/3", 0], ["Ni", "3k", 0.5015, 0.4985, 0.5]], "relaxed_in": "r²SCAN", "starting_structure": "a calculated one from the Materials Project"}, "values": {"anisotropy_constant_MJ_per_m3": -1.27, "anisotropy_energy_meV_per_magnetic_atom": -0.17, "easy_plane_at_right_angles_to": "c", "direction_is_clear_of_the_k_point_error": true, "field_that_turns_it_out_of_the_plane_T": 5.6, "spin_magnetisation_T": 0.57, "orbital_moments_μB": {"spins along c": {"La": -0.011, "Fe": 0.037, "Ni1": 0.04, "Ni2": 0.036}, "spins along a": {"La": -0.007, "Fe": 0.055, "Ni1": 0.024, "Ni2": 0.037}}}, "ground_state": {"method": "r²SCAN", "program": "dft", "energy_above_hull_meV_per_atom": 46, "magnetic_order": "ferromagnetic"}, "notes_on_the_results": {"notes": ["Spin–orbit coupling is added to the collinear state by second variation. In r²SCAN the spin moments within atomic spheres are La −0.12, Fe 2.97, Ni1 0.32, Ni2 0.53 μB. The magnetic atoms are taken to be those of Fe and Ni2.", "The spins lie in the plane at right angles to c. Along c they cost 0.170 meV per magnetic atom more, so K = −1.27 MJ/m³, to within about 0.04 from the k-points and how they are summed.", "In meV per magnetic atom, the energy along a less that along c is made of −0.171 from spin–orbit coupling in second variation with smearing, −0.010 from removing the smearing and +0.011 from the dipolar fields between the atoms (without a sample's shape). Half the change in each element's spin–orbit energy is La −0.034, Fe −0.133, Ni −0.001. That splits what two elements cause together equally between them, and would add up to the first part if second order were exact.", "Orbital moments are means over a site's atoms, projected on orthogonalised (Löwdin) atomic orbitals, in second variation, and positive where parallel to the atom's spin.", "As a magnet it has no easy axis, and so no magnetic hardness.", "The dipolar part is summed over the spin density of the run without spin–orbit coupling. It leaves out each atom's field on itself, taking an atom to be all the points that lie nearest to it. With touching spheres as the atoms, it would be +0.010 meV per magnetic atom, in place of +0.011.", "In its projected form, r²SCAN sees the spin density only along the direction that is being tested, so a tilt of the spins away from that direction has no exchange field.", "The finest k-mesh has 17,280 points. The directions' energies are summed on it by tetrahedra, which have no smearing but converge more slowly with the k-mesh. The density, the spin and orbital moments and the elements' shares have a Gaussian smearing of 0.1 eV. The PAW data and the cutoff, of 561 eV, are the defaults of the DFT code."]}, "run_times": {"this_property": ["r²SCAN single point (6 atoms, 640 k-points, spin-polarised): 40 s on 4 vCPUs (Intel Xeon).", "NumPy and SciPy, dipolar sum over the spin density: 5 s on 4 vCPUs (Intel Xeon).", "r²SCAN single point with force-theorem magnetic anisotropy, continued from the converged state, 2 runs (6 atoms, 640 k-points, spin-polarised): 5.6 min (5,120-point k-mesh for the non-self-consistent bands) and 11 min (17,280-point k-mesh for the non-self-consistent bands) on 4 vCPUs (Intel Xeon).", "Together these used 70 vCPU-minutes."]}}